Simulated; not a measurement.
{"material": "amorphous SiO₂/largely crystalline HfO₂ with an oxide layer of B, at 3.6×10¹⁴ cations/cm²", "family": "thinner and thicker dipole layers between amorphous silica and largely crystalline hafnia", "design": {"dopant": "B", "codopant": null, "share": 50, "cations": 4}, "added_cations_1e14_per_cm2": {"B": 3.63}, "method": "Learned potentials made this structure. NEP89 quenched the two films, and PET-MAD relaxed them, and then, with every mass set to 25 u, melted the middle of the stack at 5000 K, held it at 3200 K for 4.5 ps, cooled it to 1400 K in 9 ps and then to 100 K, and relaxed it. r²SCAN at 500 eV (PAW, Γ point, dipole correction) then relaxed it for up to 12 steps, towards 0.12 eV/Å. Atoms tagged 0 stayed where the potentials put them, and those tagged 2 moved as one body. The undoped stacks' and crystalline oxides' values were calculated beforehand in the DFT code, with the same PAW files. A threshold shift is the vacuum step of a blank, which is the same stack with a layer of HfO₂, less this stack's. The blank's layer has as many cations as this one. What HSE06 adds to the blank is taken from a blank with eight. No cell was tested for whether bonds still join the silica to the hafnia.", "check_against_measurements": "At this dose the method failed its check. With La, Al and Y, mean shifts from the blank were 0.165 V off, where predicting no shift gives 0.166, though the three came out in the measured order. From the stack with no layer, which wasn't the check's zero, they were 0.05 V off. The measured values were interpolated or scaled from other doses, and the other elements and quantities are unchecked at this one. No measured shift was compared for B.", "limits": "There is no silicon channel, gate metal or fixed charge, and the layer was put at the interface by hand. The potentials have no explicit long-range electrostatics. PET-MAD's energies favour large dipoles more than r²SCAN's do, so it probably exaggerates differences between layers. The slab's free faces can set its gap. The melt's height is fixed by an assumed volume for each oxide, which the added thickness mostly repeats.", "note": "This is one small glass. Its step scatters from glass to glass by 0.6 to 1.2 V, depending on the layer, so only the mean of many is a prediction. A state's shares are as the DFT code divides it among the atoms, and another division would give other shares.", "zero_of_the_shifts": "The blank only adds HfO₂ to HfO₂, which should shift nothing, yet its vacuum step lies 0.21 ± 0.05 V from that of the stack with no layer, for an unknown cause. So the zero of these shifts is unsure by about that much, and those from the blank were mostly more negative than the measured ones. This layer's mean shift is negative from the blank and positive from the stack with no layer, so the calculation doesn't show which way it moves a threshold.", "threshold_shift_of_all_cells_V": {"mean": -0.098, "standard_error": 0.08, "cells": 127, "mean_from_the_stack_with_no_layer": 0.111}, "r2SCAN": {"vacuum_step_hafnia_less_silica_eV": -1.82, "slab_gap_eV": 4.274, "highest_filled_state_shares": {"O": 0.94, "Si": 0.0, "Hf": 0.05, "B": 0.0}, "lowest_empty_state_shares": {"O": 0.39, "Si": 0.0, "Hf": 0.6, "B": 0.0}, "threshold_shift_V": -0.055, "largest_force_left_eV_per_angstrom": 0.068, "dopants": {"B": {"effective_coordination_number": 2.98, "oxygen_bond_angstrom": 1.373, "share_of_its_oxygens_on_Si": 0.27, "share_of_its_oxygens_on_Hf": 0.64}}, "Si_O_Si_bridges": 44, "oxygens_on_one_Si": 8, "O_O_bonds": 0}, "structure_from_the_learned_potentials": {"cell_angstrom": [10.5, 10.5, 28.0], "elements": "O Si Si Si O O O Si O O O Si Si O Si O Si Si Si O Si O O Si O O O Si Si O O O O O Si O O Si O O Si O O O O Si O O Si O O O O Si O Si O O O Si Si O O Si O O O O O O O O Hf O O Hf O O O O Hf O O Hf Hf O Hf O O O Hf O Hf O O O O O Hf O Hf O O O Hf O O Hf O O Hf Hf O O Hf O O O O Hf Hf O O O O Hf O Hf O O Hf O O O Hf O O O Hf O Hf O O Hf B O O O O B O B B O", "tags": "1110001111100100011011100101100111000101100000110010101100000111001000012121221112122112221111122121211122121111212222112211112222121122222211211111111111", "positions_angstrom": [[4.005, 3.306, 12.426], [4.476, 4.51, 11.464], [6.699, 6.994, 9.319], [1.159, 3.825, 6.168], [6.919, 7.622, 6.184], [6.469, 1.469, 6.406], [0.132, 4.092, 10.086], [10.064, 3.503, 11.485], [5.159, 9.264, 15.349], [7.37, 1.114, 11.624], [3.963, 8.813, 11.097], [8.874, 3.632, 6.494], [10.361, 4.846, 8.669], [10.078, 3.824, 16.908], [3.841, 4.795, 5.972], [1.033, 4.197, 7.755], [7.846, 0.888, 7.083], [7.665, 0.349, 10.233], [4.551, 10.07, 10.206], [4.77, 3.497, 5.573], [7.586, 4.931, 11.209], [9.346, 0.326, 10.36], [7.627, 10.298, 13.943], [8.081, 8.376, 7.068], [1.217, 0.791, 8.405], [8.456, 3.56, 11.171], [1.856, 8.238, 7.586], [4.331, 8.07, 14.661], [0.316, 0.016, 9.633], [8.982, 2.022, 6.787], [10.392, 9.069, 9.038], [6.08, 4.557, 11.567], [6.0, 7.349, 10.73], [8.216, 5.818, 12.45], [2.26, 1.358, 7.302], [3.602, 4.779, 7.571], [3.718, 9.927, 8.796], [6.952, 1.093, 13.2], [2.317, 4.683, 5.38], [7.487, 2.454, 13.904], [4.056, 1.664, 12.376], [7.567, 8.204, 8.627], [1.594, 2.268, 6.154], [10.159, 4.002, 5.542], [4.715, 6.122, 5.65], [6.066, 3.047, 6.456], [3.907, 6.03, 11.646], [6.196, 10.002, 10.141], [0.318, 7.854, 8.061], [0.245, 6.421, 8.835], [1.271, 0.045, 10.955], [8.157, 9.908, 6.527], [2.605, 1.23, 12.94], [4.162, 3.597, 8.514], [10.251, 4.587, 12.708], [4.684, 7.481, 11.677], [7.372, 3.883, 5.932], [3.384, 2.216, 8.115], [7.768, 0.681, 8.668], [3.17, 9.232, 7.419], [5.41, 7.195, 6.66], [4.0, 4.025, 10.014], [7.662, 5.76, 9.806], [1.126, 0.783, 12.415], [5.585, 6.609, 8.175], [2.811, 0.039, 6.526], [4.198, 1.015, 10.879], [9.612, 7.793, 6.941], [8.996, 4.578, 7.816], [4.389, 8.449, 6.728], [5.712, 3.369, 8.028], [5.013, 7.735, 13.23], [4.181, 0.081, 22.192], [10.151, 2.065, 15.09], [5.654, 0.082, 20.807], [1.094, 9.275, 15.282], [2.889, 8.838, 22.564], [8.174, 7.08, 20.612], [7.369, 7.9, 16.623], [6.783, 8.88, 19.008], [10.489, 6.07, 16.093], [8.177, 3.581, 20.613], [9.975, 7.932, 15.15], [4.182, 3.581, 22.194], [6.766, 5.334, 21.098], [3.963, 8.595, 17.994], [2.568, 7.12, 18.397], [5.649, 7.082, 20.804], [0.082, 1.831, 22.615], [0.082, 8.832, 22.617], [5.754, 9.192, 17.219], [9.078, 5.287, 14.617], [8.554, 3.913, 18.338], [6.782, 1.669, 18.936], [1.785, 5.285, 18.995], [2.928, 0.082, 20.606], [5.329, 8.83, 22.62], [3.803, 5.548, 17.53], [9.433, 3.581, 22.195], [4.617, 6.794, 15.68], [1.515, 5.336, 21.092], [9.541, 1.788, 18.35], [5.309, 1.112, 13.251], [1.929, 0.164, 16.659], [1.519, 1.833, 21.091], [0.398, 7.085, 20.802], [3.693, 4.604, 15.373], [6.769, 1.831, 21.1], [1.955, 1.838, 18.819], [9.936, 10.317, 16.358], [8.406, 9.34, 15.48], [8.095, 7.258, 18.49], [5.653, 3.582, 20.807], [7.214, 5.374, 18.977], [1.518, 8.834, 21.09], [0.402, 0.083, 20.801], [0.08, 5.333, 22.617], [5.327, 5.333, 22.62], [2.191, 3.179, 16.57], [0.451, 1.81, 16.838], [9.431, 7.082, 22.194], [8.18, 0.075, 20.614], [1.409, 7.326, 16.803], [9.349, 8.809, 18.59], [1.372, 4.967, 15.201], [8.493, 0.067, 18.52], [2.926, 3.584, 20.61], [9.436, 0.079, 22.193], [8.14, 5.334, 22.568], [8.142, 1.834, 22.569], [8.665, 3.312, 15.216], [2.886, 5.338, 22.563], [2.761, 8.432, 14.597], [4.751, 2.814, 18.328], [6.767, 8.832, 21.097], [2.922, 7.091, 20.608], [0.401, 3.584, 20.802], [2.89, 1.835, 22.563], [4.178, 7.084, 22.192], [5.33, 1.831, 22.62], [2.987, 3.657, 18.457], [0.227, 2.142, 12.044], [8.14, 8.831, 22.57], [2.879, 10.407, 18.425], [4.085, 5.65, 16.17], [9.42, 5.931, 17.79], [7.505, 3.425, 16.797], [1.695, 8.896, 19.023], [7.353, 10.478, 16.853], [5.517, 1.699, 18.382], [0.629, 10.293, 13.616], [2.386, 4.22, 15.647], [9.206, 5.299, 13.229], [4.885, 0.5, 17.988]]}, "structure_after_r2SCAN": {"cell_angstrom": [10.5, 10.5, 28.0], "elements": "O Si Si Si O O O Si O O O Si Si O Si O Si Si Si O Si O O Si O O O Si Si O O O O O Si O O Si O O Si O O O O Si O O Si O O O O Si O Si O O O Si Si O O Si O O O O O O O O Hf O O Hf O O O O Hf O O Hf Hf O Hf O O O Hf O Hf O O O O O Hf O Hf O O O Hf O O Hf O O Hf Hf O O Hf O O O O Hf Hf O O O O Hf O Hf O O Hf O O O Hf O O O Hf O Hf O O Hf B O O O O B O B B O", "tags": "1110001111100100011011100101100111000101100000110010101100000111001000012121221112122112221111122121211122121111212222112211112222121122222211211111111111", "positions_angstrom": [[3.897, 3.394, 12.392], [4.448, 4.578, 11.45], [6.685, 7.012, 9.305], [1.159, 3.825, 6.168], [6.919, 7.622, 6.184], [6.469, 1.469, 6.406], [0.156, 4.141, 10.094], [10.037, 3.576, 11.468], [5.104, 9.704, 15.14], [7.301, 1.335, 11.502], [3.948, 8.862, 11.079], [8.874, 3.632, 6.494], [10.361, 4.846, 8.669], [10.012, 4.297, 16.742], [3.841, 4.795, 5.972], [1.033, 4.197, 7.755], [7.846, 0.888, 7.083], [7.643, 0.407, 10.231], [4.54, 10.118, 10.201], [4.77, 3.497, 5.573], [7.542, 4.959, 11.143], [9.316, 0.31, 10.385], [7.642, 10.596, 13.8], [8.081, 8.376, 7.068], [1.217, 0.791, 8.405], [8.447, 3.62, 11.112], [1.856, 8.238, 7.586], [4.308, 8.441, 14.547], [0.294, 0.021, 9.63], [8.982, 2.022, 6.787], [10.392, 9.069, 9.038], [6.055, 4.568, 11.566], [6.003, 7.379, 10.722], [8.184, 5.933, 12.302], [2.26, 1.358, 7.302], [3.602, 4.779, 7.571], [3.718, 9.927, 8.796], [6.928, 1.372, 13.086], [2.317, 4.683, 5.38], [7.457, 2.75, 13.766], [4.004, 1.758, 12.326], [7.567, 8.204, 8.627], [1.594, 2.268, 6.154], [10.159, 4.002, 5.542], [4.715, 6.122, 5.65], [6.066, 3.047, 6.456], [3.918, 6.102, 11.664], [6.187, 10.04, 10.178], [0.318, 7.854, 8.061], [0.245, 6.421, 8.835], [1.245, 0.082, 10.951], [8.157, 9.908, 6.527], [2.576, 1.277, 12.905], [4.162, 3.597, 8.514], [10.17, 4.661, 12.702], [4.69, 7.55, 11.663], [7.372, 3.883, 5.932], [3.384, 2.216, 8.115], [7.768, 0.681, 8.668], [3.17, 9.232, 7.419], [5.41, 7.195, 6.66], [4.003, 4.085, 9.995], [7.611, 5.746, 9.732], [1.086, 0.872, 12.378], [5.585, 6.609, 8.175], [2.811, 0.039, 6.526], [4.164, 1.072, 10.846], [9.612, 7.793, 6.941], [8.996, 4.578, 7.816], [4.389, 8.449, 6.728], [5.712, 3.369, 8.028], [5.016, 7.888, 13.201], [4.093, 0.609, 22.022], [10.088, 2.468, 14.974], [5.565, 0.61, 20.638], [1.093, 9.578, 15.294], [2.8, 9.366, 22.395], [8.086, 7.608, 20.443], [7.295, 8.376, 16.465], [6.685, 9.38, 18.831], [10.427, 6.432, 15.979], [8.089, 4.109, 20.444], [9.913, 8.302, 15.104], [4.093, 4.109, 22.025], [6.677, 5.862, 20.929], [3.899, 9.107, 17.828], [2.518, 7.629, 18.26], [5.56, 7.61, 20.635], [-0.006, 2.359, 22.446], [-0.006, 9.36, 22.448], [5.692, 9.69, 17.01], [9.055, 5.678, 14.491], [8.456, 4.407, 18.169], [6.711, 2.183, 18.759], [1.686, 5.801, 18.827], [2.84, 0.61, 20.437], [5.241, 9.358, 22.451], [3.747, 5.988, 17.447], [9.345, 4.109, 22.026], [4.606, 7.281, 15.695], [1.427, 5.864, 20.924], [9.462, 2.287, 18.196], [5.296, 1.318, 13.196], [1.902, 0.621, 16.515], [1.43, 2.361, 20.922], [0.309, 7.612, 20.633], [3.665, 5.111, 15.252], [6.68, 2.359, 20.931], [1.857, 2.338, 18.658], [9.914, 10.75, 16.316], [8.429, 9.754, 15.374], [8.004, 7.745, 18.325], [5.565, 4.11, 20.638], [7.102, 5.876, 18.816], [1.429, 9.362, 20.921], [0.314, 0.611, 20.632], [-0.008, 5.861, 22.448], [5.238, 5.861, 22.451], [2.146, 3.651, 16.411], [0.404, 2.253, 16.708], [9.343, 7.61, 22.025], [8.091, 0.603, 20.445], [1.358, 7.768, 16.661], [9.254, 9.286, 18.456], [1.344, 5.429, 15.026], [8.42, 0.554, 18.346], [2.838, 4.112, 20.441], [9.348, 0.607, 22.024], [8.052, 5.862, 22.399], [8.054, 2.362, 22.4], [8.591, 3.696, 15.06], [2.798, 5.866, 22.394], [2.736, 8.79, 14.474], [4.652, 3.29, 18.196], [6.679, 9.36, 20.928], [2.834, 7.619, 20.439], [0.313, 4.112, 20.633], [2.802, 2.362, 22.394], [4.09, 7.611, 22.023], [5.242, 2.359, 22.451], [2.901, 4.155, 18.31], [0.214, 2.226, 11.998], [8.052, 9.359, 22.401], [2.839, 10.916, 18.274], [4.058, 6.112, 16.099], [9.328, 6.388, 17.675], [7.426, 3.919, 16.623], [1.636, 9.406, 18.851], [7.307, 10.956, 16.665], [5.443, 2.194, 18.208], [0.508, 10.482, 13.602], [2.356, 4.69, 15.492], [9.177, 5.506, 13.114], [4.838, 0.996, 17.791]]}, "run_times": ["melt and quench of 2 cells with the learned potential PET-MAD, 64 runs (154 atoms): 2,157 to 5,452 s each on 4 vCPUs (AMD EPYC, Intel Xeon).", "r²SCAN relaxation, 128 runs (154 atoms): 102 to 802 s each on 16 vCPUs (AMD EPYC, Intel Xeon).", "HSE06 single point, 4 runs (154 atoms): 323 to 417 s each on 16 vCPUs (AMD EPYC)."]}